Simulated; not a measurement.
{"formula": "ZnV2O6", "space_group": "Pbcn", "property": "Seebeck coefficient against doping and temperature", "of": {"carriers": "electrons"}, "method": {"name": "Boltzmann equation at a constant relaxation time, on r²SCAN's bands with spin–orbit coupling", "program": "The DFT code and BoltzTraP2 26.3.1", "known_error": "In our only tests with gaps over 1 eV in r²SCAN, on three oxides and TiCoSb, whose gaps reach 2.2 eV, it fell short of all 14 measured coefficients, typically by a third. Our checks add no k-points between the lines that a note describes, so a value can occasionally be off by several times what they show, above all where many bands cross near an edge, as in a supercell."}, "notes": ["Each mass is that of one parabolic band with as many electrons and the same conductivity or Seebeck coefficient.", "The values without an axis are for grains of all orientations side by side.", "While one sign of carrier conducts, the coefficient depends on how the relaxation time changes with energy, and not on its length. The second set of values has scattering in proportion to the density of states, which in doped crystals missed measurements by more, nearly always falling short, and sometimes had the wrong sign.", "Doping only moves the Fermi level in the static crystal's bands, which is crude at 10²¹ per cm³. Phonon drag and polarons are left out, and whether the crystal can be so doped or so heated isn't calculated.", "The remaining notes are on the crystal's structure and ground state.", "In our tests on thirteen oxides of pentavalent V, the gap in r²SCAN was from 13% narrower than the measured one to 30% wider, and more often wider."], "caution": "Some of these results are doubtful; see the notes after them.", "values": {"net_doping_per_cm3": [1e+18, 1e+19, 1e+20, 1e+21], "seebeck_coefficient_microvolt_per_K": {"300 K": [-697, -499, -304, -134], "600 K": [-806, -607, -410, -220], "900 K": [-854, -656, -458, -262]}, "seebeck_coefficient_with_scattering_by_density_of_states_microvolt_per_K": {"300 K": [-628, -430, -234, -58], "600 K": [-733, -534, -337, -147], "900 K": [-794, -595, -397, -203]}, "seebeck_coefficient_by_axis_microvolt_per_K": {"a": {"300 K": [-709, -511, -317, -151], "600 K": [-820, -622, -424, -234], "900 K": [-869, -670, -472, -276]}, "b": {"300 K": [-682, -484, -288, -119], "600 K": [-794, -596, -398, -210], "900 K": [-844, -646, -448, -252]}, "c": {"300 K": [-707, -509, -314, -141], "600 K": [-810, -611, -414, -222], "900 K": [-856, -658, -460, -264]}}, "conductivity_over_relaxation_time_1e18_per_ohm_m_s": {"300 K": [0.0056, 0.056, 0.54, 4.1], "600 K": [0.003, 0.03, 0.29, 2.6], "900 K": [0.002, 0.02, 0.2, 1.9]}, "conductivity_over_relaxation_time_by_axis_1e18_per_ohm_m_s": {"a": {"300 K": [0.0027, 0.027, 0.26, 2.1], "600 K": [0.0016, 0.016, 0.16, 1.4], "900 K": [0.0011, 0.011, 0.11, 1.1]}, "b": {"300 K": [0.0071, 0.071, 0.68, 4.7], "600 K": [0.0034, 0.034, 0.33, 2.9], "900 K": [0.0021, 0.021, 0.21, 2.0]}, "c": {"300 K": [0.0071, 0.071, 0.69, 5.5], "600 K": [0.004, 0.04, 0.39, 3.6], "900 K": [0.0027, 0.027, 0.27, 2.5]}}, "fermi_level_above_the_conduction_band_bottom_eV": {"300 K": [-0.15, -0.09, -0.03, 0.04], "600 K": [-0.38, -0.26, -0.14, -0.01], "900 K": [-0.63, -0.45, -0.27, -0.09]}, "conductivity_mass_in_electron_masses": {"300 K": [5.0, 5.0, 5.2, 6.9], "600 K": [9.5, 9.5, 9.6, 11], "900 K": [14, 14, 14, 15]}, "seebeck_mass_in_electron_masses": {"300 K": [4.8, 4.8, 4.9, 5.2], "600 K": [5.6, 5.6, 5.6, 5.7], "900 K": [5.5, 5.5, 5.5, 5.4]}, "highest_power_factor_over_relaxation_time_1e10_W_per_m_K2_s": {"300 K": 7.6, "600 K": 13, "900 K": 13}, "doping_at_that_power_factor_per_cm3": {"300 K": 6e+20, "600 K": 1e+21, "900 K": 1e+21}, "seebeck_coefficient_at_that_power_factor_microvolt_per_K": {"300 K": -163, "600 K": -220, "900 K": -262}, "gap_of_these_bands_eV": 2.45}, "structure": {"cell": {"a": 13.515, "b": 5.589, "c": 4.778}, "sites": [["Zn", "4c", 0, 0.188, 0.25], ["V", "8d", 0.1627, 0.3158, 0.7464], ["O", "8d", 0.0837, 0.1247, 0.5988], ["O", "8d", 0.0984, 0.3997, 0.0516], ["O", "8d", 0.2467, 0.3644, 0.4046]], "relaxed_in": "r²SCAN", "starting_structure": "a calculated one from the Materials Cloud three-dimensional crystals database, as copied in the data set Massive Atomic Diversity"}, "ground_state": {"method": "r²SCAN", "program": "dft", "energy_above_hull_meV_per_atom": 11, "magnetic_order": "none"}, "notes_on_the_results": {"notes": ["The bands have a gap of 2.45 eV, against a gap of 2.45 eV without spin–orbit coupling.", "The sums count the calculated bands' states within 1.2 eV of the band edges, with BoltzTraP2's limit on the Fermi function's argument (fd._FD_XMAX) set to 60. For the second set, our script finds the mean squared velocity at each energy in bins of 0.005 meV, on up to eight randomly shifted k-meshes.", "BoltzTraP2 interpolated the bands from 657 k-points that symmetry leaves distinct, and misses further points near the edges by about 1 meV. The crystal's lattice planes lie up to 13.5 Å apart, so each k-point near a band edge was put on a line of 16 across the zone, at right angles to those planes. As a check, the sums were repeated with lines of half as many, and with a Fourier series that is smoother from one line to the next, each time with other random shifts. That changes the given tables of Seebeck coefficients and conductivities by 5% or less, with a coefficient's size taken as at least 86 μV/K and at most 500.", "The highest power factor is sought among the dopings of 10¹⁷ to 10²¹ per cm³ that give the coefficient the carriers' own sign, and leave the Fermi level within 0.5 eV of the gap. At 600 and 900 K it is still rising at one of those limits.", "The remaining notes are on the crystal's structure and ground state.", "Another structure of this formula, one from the Materials Project in space group C2/m, lies 6 meV per atom below the crystal."]}, "run_times": {"this_property": ["r²SCAN+SOC single point with band energies, 3 runs (36 atoms, 24 k-points): from 36 s (bands at 27 k-points) to 98 s (bands at 110 k-points) on 16 vCPUs (AMD EPYC), summing to 3.0 min.", "r²SCAN+SOC single point with band energies, 5 runs (36 atoms, 24 k-points, bands at 106 k-points): 1.8 to 4.8 min each on 16 vCPUs (Intel Xeon), summing to 18 min.", "BoltzTraP2, band interpolation and Boltzmann transport, 3 runs (36 atoms, 41 bands): from 33 s to 50 s (both of those: 657 irreducible k-points) on 4 vCPUs (AMD EPYC), summing to 2.0 min.", "Together these used 5.8 vCPU-hours."]}}